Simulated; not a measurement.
{"formula": "CuBS2", "space_group": "I-42d", "property": "point defect", "of": {"defect": "N on S's site"}, "method": {"name": "HSE06 supercell at one k-point, with the atoms held where r²SCAN left them after a search in PBEsol, and corrected for its size", "program": "VASP 6.6.1, with our DFT code for the band gap and the permittivities, and pydefect 0.10.1 for the correction", "known_error": "Only two deep acceptors' levels were checked, which were 0.06 and 0.13 eV deeper than measured; it binds localised holes less deeply than our study in r²SCAN, by up to 2 eV in the widest gaps."}, "notes": ["Charges from +1 to −1 were calculated, in a supercell of 64 atoms whose images lie 10.0 Å apart. There, at one mean-value k-point, away from Γ, VASP relaxed six defect structures with PBEsol, and then, with r²SCAN, the best at each charge that the defect held. A relaxation stops, often at its first step in the second functional, once it is predicted to gain under 4 meV more in the first or 8 meV in the second, and that gain is counted. One that runs out of steps may have up to 50 meV left. The size correction (after Kumagai and Oba) uses a static permittivity of 9.0 to 9.2 by axis.", "Only the nearest neighbours are listed, so longer bonds may be left out.", "The remaining notes are on the crystal's structure and ground state.", "r²SCAN puts Cu's and Ag's filled d levels too high, so such a compound's gap is typically 0.6 to 1.1 eV too narrow, and can close."], "caution": "Some of these results are doubtful; see the notes after them.", "structure": {"cell": {"a": 4.988, "c": 9.042}, "sites": [["Cu", "4a", 0, 0, 0], ["B", "4b", 0, 0, 0.5], ["S", "8d", 0.303, 0.25, 0.125]], "relaxed_in": "r²SCAN", "starting_structure": "a calculated one from the Materials Project"}, "values": {"host_band_gap_eV": 2.77, "stable_charges": [0, -1], "further_charges_may_be_stable": true, "transition_levels": [{"charges": "0/-1", "above_valence_band_eV": 0.34, "below_conduction_band_eV": 2.42}]}, "ground_state": {"method": "r²SCAN", "program": "our DFT code", "energy_above_hull_meV_per_atom": 0, "magnetic_order": "none"}, "notes_on_the_results": {"notes": ["VASP then ran HSE06 on three of the defect's structures and on the perfect cell, with the atoms held. Those are the states that were stable in r²SCAN or might become so, and the hybrid hasn't tested any other charge. The valence-band top is the perfect cell's highest level, moved by r²SCAN's step from its k-point to the true top, and the gap of 2.8 eV is HSE06's by our DFT code.", "As the Fermi level rises through the gap, the defect's charge goes from 0 to −1. (0/−1) lies 0.34 eV above the valence-band top and 2.42 eV below the conduction-band bottom. No positive state was found to be stable in the gap (but no starting structure put a second hole into the first one's distortion).", "Counting from the valence-band top, the study from r²SCAN's energies, in the same gap, has (0/−1) at 0.39 eV. That study's energy at a charge of 0 isn't plain r²SCAN's, whose self-interaction tends to spread a carrier. The trapped hole's energy is taken from its orbital, as calculated in the same structure without that carrier.", "At a charge of −1, it has 2 B at 1.48 Å and 2 Cu at 2.07 Å, where S had 2 B at 1.95 Å and 2 Cu at 2.26 Å. At a charge of 0, with one unpaired electron and 62% of the atoms' spin on two Cu and one N, it has 2 B at 1.52 Å and 2 Cu at 2.02 Å, where S had 2 B at 1.95 Å and 2 Cu at 2.26 Å.", "With self-interaction taken out, the study in r²SCAN traps a hole 0.39 eV from the valence-band top, at a charge of 0. Methods can differ by half an eV or more on such a carrier, even on one structure.", "HSE06 often makes so wide a gap too narrow, by a few tenths of an eV or, in the widest, by over 2 eV, so levels may lie further from one edge or both than is given, and one just inside the true gap may be missed."]}, "run_times": {"this_property": ["Our DFT code, r²SCAN single point (8 atoms, 75 k-points): 4 s on 4 vCPUs (AMD EPYC).", "Our DFT code, HSE06 single point with band energies (8 atoms, 75 k-points, bands at 2 k-points): 20 s on 16 vCPUs (AMD EPYC).", "Our DFT code, r²SCAN single point with band energies (8 atoms, 6×6×6 k-mesh, bands at 4 k-points): 6 s on 4 vCPUs (AMD EPYC).", "Our DFT code, r²SCAN DFPT Γ-point phonons, permittivity and Born charges with their ground state (8 atoms, 128 k-points, 128-point k-mesh for the density and further k-points of its own for the field's response): 12 s on 16 vCPUs (AMD EPYC).", "pydefect, finite-size charge corrections, 10 runs: 2 to 4 s each on 4 vCPUs (AMD EPYC), summing to 26 s.", "Its runs, timed or not, include those on the perfect crystal, and the semilocal search for the defect's structures."]}}